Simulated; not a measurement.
{"step": "Ir(cyclo[CH2CHCHCHCHCH])* → Ir* + cyclo[CH2CHCHCHCHCH]*", "face": "Ir(111)", "about": "Part of a network of reactions for the thermal atomic layer deposition of Ir on itself. The slab was cut from the crystal at rev-vdW-DF2's lattice (a = 3.859 Å), and is 11.1 Å thick, with its lowest 67% of atoms held. In rev-vdW-DF2's tests of this slab with Cl, CO and an adatom, a finer k-mesh than the energies' moved an energy of adsorption by up to 0.02 eV (1.0%), a wider cell (where the site was the same) by 0.05 eV (2.3%), and more held layers by 0.06 eV (2.9%), where the percentages are of those energies' mean size.", "method": "Plane-wave PAW DFT in our DFT code. rev-vdW-DF2 made the structures and vibrations, from starts that learned potentials proposed, and r²SCAN+rVV10, optB88-vdW and RPBE are single points on those structures. optB88-vdW is close kin to rev-vdW-DF2, so their agreement shows little, and RPBE has no dispersion, so it binds large fragments too weakly. A star marks what is adsorbed. Each fragment is alone in its cell on a clean face, where a film that grows is crowded and rough. Energies are electronic, with no zero-point energy unless they say so. The slab is Ir96, with its lowest 64 atoms held, in a cell of 1.03 nm² by 30 Å, with a dipole correction. Its k-mesh is 2×2 shifted for structures and 3×3 shifted for energies, which are extrapolated from a Gaussian smearing of 0.2 eV. Each energy had a search for lower electronic states. rev-vdW-DF2's also tested for a magnet, and the other methods have spin only where it found one. Wavenumbers are with the slab held still, so by the reduced mass the stretch of a bond to one of its atoms is too low, by up to about half where that atom is much the lighter. Reactants and products are each at their lowest found, and apart, from runs that aren't among those timed here. Atoms count as bonded within 1.22 times the sum of their covalent radii plus 0.1 Å, and hollows of different stacking aren't told apart.", "search": "The learned potential PET-MAD began 32 scans, and refined the lowest, which it also tried at 24 other places. DFT tried 3 of the lowest paths, and a lower one may exist. Moves between sites and conformers are taken to be faster than the step. One calculator jumped between all these structures, which is the likely cause of any warning on its trajectory's energy.", "known_errors": ["Against 15 barriers of small molecules on Ru, Rh, Ir and NiAl, derived from measurements (three are those of functionals that match molecular beams, one of them RPBE), the mean absolute error was 0.41 eV (46% of the mean size) in rev-vdW-DF2, 0.50 (55%) in r²SCAN+rVV10, 0.35 (39%) in optB88-vdW and 0.16 (18%) in RPBE. On average rev-vdW-DF2 put the 7 from the gas 0.56 eV (77%) too low, the 5 splittings on the surface 0.29 eV (31%) too low and the 3 recombinations 0.28 eV (22%) too high. In rev-vdW-DF2, 29 differences between them of over 0.2 eV (0.87 on average) were 58% off, and 86% had the right sign. So rev-vdW-DF2 missed our pass mark (0.2 eV and 25%, with differences under 50% off and 85% right in sign). RPBE met it. Trends between faces are barely tested. No measured case had a halogen, a precursor or a large ligand, or was on Mo or a silicide.", "In all 26 whole reactions that were checked against tabulated enthalpies (of metal halides, carbonyls and RuO₄), all four methods put the way from the gaseous precursor to the film too far uphill, by a mean 1.6 to 1.9 eV a molecule (47% to 57% of the mean size). Their spread doesn't show this error, and how it's shared among the steps is unknown.", "A random 162 steps were searched again on PET-MAD alone, about three times as hard and from another seed. In rev-vdW-DF2 its top was over 0.1 eV lower (about 14% of a typical barrier) in 24, and that much higher in 11. Only 10 of the lower ones were converged saddles that lead to the products, and those were at most 0.5 eV lower.", "As a test of the program alone, VASP made r²SCAN+rVV10 single points on the same structures for 1099 steps of smaller fragments without spin. Its barriers differed from our DFT code's by a mean 0.004 eV (0.6% of their mean size), and by at most 0.03."], "outcome": "The top is a saddle that was converged on DFT's forces, with a negative curvature along its mode. DFT relaxations from its two sides gave the structures before and after it. Those could stop at 0.05 eV/Å, so either may be a shelf and no true minimum.", "top_above_the_reactants_eV": {"rev-vdW-DF2": 0.68, "r²SCAN+rVV10": 0.62, "optB88-vdW": 0.78, "RPBE": 1.55, "range": "0.93 eV, 102% of their mean size (0.16 eV without RPBE)"}, "reaction_energy_eV": {"rev-vdW-DF2": 0.1, "r²SCAN+rVV10": 0.0, "optB88-vdW": 0.19, "RPBE": 0.91, "range": "0.91 eV, 303% of their mean size (0.19 eV without RPBE)", "signs": "too near zero to tell"}, "rates": {"about": "By transition-state theory, at kT/h over the highest in free energy of the top and the two sides, with no tunnelling, diffusion or count of equivalent paths. Where two fragments meet, a constant is per site, and is to be multiplied by both coverages. The adsorbate's atoms vibrate harmonically on a rigid slab, with imaginary modes and those under 50 cm⁻¹ raised to that, which understates the entropy of what is loosely bound.", "°C": [200, 300, 400], "forward": {"rev-vdW-DF2_zero_point_change_to_the_top_eV": -0.07, "rev-vdW-DF2_prefactor_over_the_top_at_300_°C_per_s": "9.5e+10", "log10_rate_constant_per_s": {"rev-vdW-DF2": [4.5, 5.6, 6.4], "r²SCAN+rVV10": [5.2, 6.2, 6.9], "optB88-vdW": [3.5, 4.8, 5.7], "RPBE": [-4.7, -2.0, -0.1], "range": [9.9, 8.2, 7.0], "range_without_RPBE": [1.7, 1.4, 1.2]}}, "backward": {"rev-vdW-DF2_zero_point_change_to_the_top_eV": -0.04, "rev-vdW-DF2_prefactor_over_the_top_at_300_°C_per_s": "1.9e+12", "log10_rate_constant_per_s": {"rev-vdW-DF2": [6.5, 7.6, 8.3], "r²SCAN+rVV10": [6.2, 7.2, 8.0], "optB88-vdW": [6.4, 7.5, 8.2], "RPBE": [5.9, 7.1, 7.8], "range": [0.6, 0.5, 0.5], "range_without_RPBE": [0.3, 0.4, 0.3]}}}, "in_rev-vdW-DF2": {"apart": {"Ir(cyclo[CH2CHCHCHCHCH])*": "Ir to 3 Ir", "Ir*": "Ir to 3 Ir", "cyclo[CH2CHCHCHCHCH]*": "C to 1 Ir (×5)"}, "along_the_path": {"before": {"eV_against_the_top_on_the_structures_mesh": -0.48, "parting_Ir1–C11_Å": 2.03, "bonded": "Ir to 3 Ir; C to 1 Ir (×4)"}, "top": {"eV_against_the_top_on_the_structures_mesh": 0.0, "parting_Ir1–C11_Å": 2.31, "bonded": "Ir to 3 Ir; C to 1 Ir (×5)"}, "after": {"eV_against_the_top_on_the_structures_mesh": -0.16, "parting_Ir1–C11_Å": 3.02, "bonded": "Ir to 3 Ir; C to 1 Ir (×5)"}}, "at_the_top": {"bonds_to_the_slab_Å": {"Ir1–Ir(s)": [2.43, 2.49, 2.61], "C2–Ir(s)": [2.22], "C4–Ir(s)": [2.21], "C6–Ir(s)": [2.14], "C11–Ir(s)": [2.36], "C13–Ir(s)": [2.14]}, "own_bonds_Å": {"C2–C4": 1.43, "C4–C6": 1.49, "C6–C8": 1.52, "Ir1–C11": 2.31, "C8–C11": 1.52, "Ir1–H12": 1.95, "C11–H12": 1.17, "C2–C13": 1.49, "C11–C13": 1.45}, "bader_charge_e": -0.18, "bader_charges_e": {"Ir1": -0.0, "C2": -0.08, "C4": -0.08, "C6": -0.08, "C8": 0.06, "C11": -0.15, "C13": -0.07}, "work_function_eV": {"clean": 5.75, "with_it": 4.42}, "d_band_centre_of_the_bonded_atoms_when_clean_eV": -2.13, "largest_move_of_a_slab_atom_Å": 0.24, "wavenumbers_cm-1": "51i 96 99 144 159 179 235 340 371 422 507 515 556 592 782 815 827 840 879 897 923 972 975 1017 1045 1110 1138 1160 1219 1248 1303 1331 1341 1398 1411 2264 2842 2960 2986 3029 3043 3066", "structure_Å": "Ir1 0.00 0.00 1.89; C2 -3.72 2.98 2.28; H3 -4.72 3.03 2.72; C4 -2.91 4.15 2.23; H5 -3.32 5.09 2.63; C6 -1.43 4.00 2.16; H7 -0.92 4.91 2.52; C8 -0.94 2.77 2.91; H9 0.15 2.68 2.81; H10 -1.16 2.89 3.99; C11 -1.66 1.52 2.45; H12 -1.44 0.56 3.08; C13 -3.09 1.64 2.22; H14 -3.73 0.80 2.51; Ir(s) 1.69 -0.90 0.12; Ir(s) 0.36 1.56 -0.01; Ir(s) -1.17 -1.00 0.02; Ir(s) -3.81 3.84 0.23; Ir(s) -1.05 3.89 0.06; Ir(s) -2.40 1.42 0.21"}}, "run_times": ["a search for a fragment's poses with the learned potential PET-MAD (110 atoms): 295 s on 16 vCPUs (AMD EPYC).", "a search for a step's saddles with the learned potential PET-MAD (110 atoms): 1,765 s on 16 vCPUs (AMD EPYC).", "rev-vdW-DF2 search for a saddle and its ends in our DFT code, with the learned potential PET-MAD choosing the steps (110 atoms): 1,258 s on 16 vCPUs (AMD EPYC).", "rev-vdW-DF2 relaxation of a slab in our DFT code (96 atoms): 58 s on 16 vCPUs (AMD EPYC).", "rev-vdW-DF2 single point on a slab in our DFT code, with a search for lower electronic states, 3 runs (96 to 110 atoms): 37 to 465 s each on 16 vCPUs (AMD EPYC).", "r²SCAN+rVV10 single point on a slab in our DFT code, with a search for lower electronic states, 2 runs (96 to 110 atoms): 251 to 276 s each on 16 vCPUs (AMD EPYC).", "optB88-vdW single point on a slab in our DFT code, with a search for lower electronic states, 2 runs (96 to 110 atoms): 70 to 84 s each on 16 vCPUs (AMD EPYC).", "RPBE single point on a slab in our DFT code, with a search for lower electronic states, 2 runs (96 to 110 atoms): 52 to 71 s each on 16 vCPUs (AMD EPYC).", "rev-vdW-DF2 force constants of an adsorbate by finite differences in our DFT code, 3 runs (110 atoms): 531 to 667 s each on 16 vCPUs (AMD EPYC)."]}